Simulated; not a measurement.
{"formula": "Cs2Ag2NpTe4", "space_group": "C2/m", "property": "refractive index and optical absorption", "method": {"name": "r²SCAN+rVV10 by independent particles, moved to HSE06's gap, without excitons, local fields, phonons or spin–orbit coupling", "program": "dft", "known_error": "We have no test on magnets, and in our tests on 54 other crystals with direct gaps over 1.2 eV, it missed the refractive index measured below the gap by 3% on average."}, "notes": ["In a magnet one shift for all transitions is crude, and those within an ion's own shell, which colour many such crystals, are missing. With Np, spin–orbit coupling could lower the edge by anything from almost nothing to about 1.2 eV, and no value from this spectrum is corrected for that. If p, d or f levels of Np and Te form a band edge, spin–orbit coupling mixes them, which can brighten a weak or forbidden transition, though not one that parity forbids, and can shrink the spread between polarisations. r²SCAN+rVV10 misplaces the f levels of Np, so the transitions from or to them are unreliable.", "Spin–orbit coupling, which is left out, splits a partly filled f shell, and may change the gap and this spectrum markedly.", "The onsets share the error of HSE06's gap. We have no test on such magnets, and in our tests on four magnetic dioxides of actinides HSE06 missed the measured gap by 0.3 eV on average.", "The remaining notes are on the crystal's structure and ground state.", "A partly filled 5f shell has several states in r²SCAN, and a calculation can end in one that is up to 0.1 eV per atom above the lowest, with another gap and another ranking of the magnetic orders.", "The ground state's moments on neptunium are the spins alone, without the orbital moments that spin–orbit coupling brings. The real moments on neptunium, and their order, may be quite different, or they may vanish.", "r²SCAN+rVV10 can choose the wrong magnetic order, or give one to a crystal that really has none."], "caution": "The crystal's structure or ground state is in some doubt; see the notes after the results.", "structure": {"cell": {"a": 16.447, "b": 4.526, "c": 8.935, "beta": 108.75}, "sites": [["Cs", "4i", 0.1341, 0, 0.5678], ["Ag", "4i", 0.3165, 0, 0.0158], ["Np", "2a", 0, 0, 0], ["Te", "4i", 0.1921, 0, 0.1813], ["Te", "4i", 0.4852, 0, 0.2277]], "relaxed_in": "r²SCAN+rVV10", "starting_structure": "a calculated one from the Alexandria database"}, "values": {"refractive_index_at_long_wavelengths": 2.78, "electronic_permittivity": 7.75, "refractive_index_at_589_nm": 2.6, "refractive_index_at_589_nm_by_polarisation": {"at 10° from a": 2.46, "at 19° from b": 2.65, "at 22° from c": 2.71}, "birefringence_at_long_wavelengths": 0.46, "birefringence_at_589_nm": 0.246, "abbe_number": null, "onset_of_direct_absorption_at_1_per_μm_eV": 1.11, "onset_above_band_gap_eV": 0.41, "onset_of_direct_absorption_at_10_per_μm_eV": 1.72, "direct_absorption_at_589_nm_per_μm": 9.6, "efficiency_of_an_ideal_solar_cell_0.5_μm_thick_by_direct_absorption_percent": 17.9}, "ground_state": {"method": "r²SCAN+rVV10", "program": "dft", "energy_above_hull_meV_per_atom": 0, "magnetic_order": "antiferromagnetic"}, "notes_on_the_results": {"notes": ["Every transition is moved up by 0.41 eV, which makes the least direct gap 0.91 eV, as in HSE06. The band gap in HSE06 is 0.70 eV, and without phonons nothing is absorbed between the two.", "The transition across r²SCAN+rVV10's least direct gap is weak: its Kane energy 2|p|²/m is 0.01 eV, as a mean over polarisations. The first transition at that point whose mean Kane energy is 1 eV or more lies 2.38 eV higher.", "Some polarisation reaches 1 per μm at 0.99 eV, and at 1.36 eV all of them do, a spread of 0.37 eV. The first polarisation lies at 20° from b and the last at 7° from c, 89° apart. In between, the strongest absorption falls back to 0.73 per μm, at 1.08 eV.", "Up to 8 eV, the mean ε₂, smoothed by 0.1 eV, has peaks of 3.5 at 1.8 eV, 6.8 at 3.9 eV and 7.6 at 5.5 eV.", "Light of 589 nm lies above the direct gap, so the index there is the real part of a complex one, which we haven't tested and which can change fast with the wavelength. The mean index doesn't rise from 656 nm to 486, where it is 2.79 and 2.78, so it has no Abbe number.", "Sunlight (AM1.5G) offers 60.5 mA/cm² above the band gap of 0.70 eV, of which a film 500 nm thick on a mirror, with no reflection at its front, absorbs 46.3 by direct transitions. With only the radiative loss of a perfect absorber with that gap, a film's efficiency would be 17.9%.", "The remaining notes are on the crystal's structure and ground state.", "The ground state's band edges weren't searched for again with spin–orbit coupling, so its gap with that may be too wide.", "In r²SCAN+rVV10, a gap as narrow as this crystal's is often half the real one, or less."]}, "run_times": {"this_property": ["HSE06 single point with band energies, 2 runs (18 atoms, 12 k-points, bands at 7 k-points, spin-polarised): 10 to 61 min each on 32 vCPUs.", "PBEsol+U single point, 2 runs (18 atoms, 8 k-points, spin-polarised): 16 s to 15 min each on 4 vCPUs.", "PBEsol+U search for the lowest filling of the orbitals (18 atoms, 8 k-points, spin-polarised, light settings): 3.6 min on 4 vCPUs (AMD EPYC).", "r²SCAN+rVV10 single point with independent-particle optics, with its SCF unconverged, 2 runs (18 atoms, 64 k-points, spin-polarised): 5.5 min (131 empty bands) and 6.8 min (1 k-point for the optics, 55 empty bands) on 16 vCPUs (AMD EPYC).", "r²SCAN+rVV10 single point with independent-particle optics, 2 runs (18 atoms, 64 k-points, spin-polarised): 16 min (1 k-point for the optics, 55 empty bands) and 42 min (131 empty bands, k·p interpolation between the k-points) on 32 vCPUs (Intel Xeon).", "Together these used 73 vCPU-hours."]}}